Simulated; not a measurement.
{"material": "amorphous Hf₂Ta₂O₉ on 4H-SiC", "family": "amorphous insulators on GaN and silicon carbide", "design": {"channel": "4H-SiC", "host": "Hf", "guest": "Ta", "share": 0.5, "nitrogen": 0}, "what": "one cell of amorphous Hf₂Ta₂O₉", "formula": "Hf16Ta16O72", "method": "Quenched from the melt with the learned potential PET-MAD, which also gave the vibrations, and relaxed with its cell in r²SCAN (our DFT code). The gap with vibrations is from one snapshot, so its difference from the gap at rest is noisy. A gap is at Γ. It passes over one filled level for every 20 anions, and up to as many empty ones that are spread over fewer than ten atoms. The optical permittivity is from r²SCAN in VASP.", "check_against_measurements": {"summary": "Barriers for holes were compared with 18 photoemission values from three groups, mostly of simple oxides on GaN. A change of insulator within one group's values was 0.63 eV off, against 1.03 eV for predicting no change, but among the metal oxides alone it was hardly better than predicting no change. Barriers for electrons failed the same check (1.6 eV off, no better than no change), and oxynitrides, the interface's own dipole and the other properties are unchecked.", "properties": {"barrier for holes": {"bar": "missed, with an error in a change of 0.63 eV, where 0.5 was allowed and predicting no change gives 1.03", "least_change_taken_as_resolved": "0.65 eV"}}, "failed": {"barrier for electrons": "an error in a change of 1.63 eV, against a bar of 0.50 and 1.60 for predicting no change"}}, "caveats": ["The hybrid's gaps of these glasses can miss those of real films by about 2 eV either way. Silica's is 9.9 eV against a measured 8.9 (Afanas'ev and Stesmans, 2000), and MgO's barriers on GaN are 2.3 eV for holes and 0.1 for electrons, against a measured 1.2 and 2.8 (Supardan and colleagues, 2019)."], "caution": "Some of these results are doubtful; see the notes after them.", "quench_ps": 14.1, "partly_crystallised": false, "density_g_cm3": 7.751, "optical_permittivity_zz": 4.084, "gap_ev": {"r2scan": 4.309, "hse06": 5.394, "dielectric_dependent_pbe0": 6.114, "dielectric_dependent_pbe0_with_vibrations": 5.684}, "cations": {"Hf": {"anions_around": 6.562, "median_bond_angstrom": 2.104}, "Ta": {"anions_around": 5.438, "median_bond_angstrom": 1.934}}, "largest_force_left_ev_angstrom": 0.057, "structure_from_learned_potential": {"lattice_angstrom": [[11.444, 0.0, 0.0], [0.0, 11.444, 0.0], [0.0, 0.0, 11.444]], "sites_fractional": [["Hf", 0.8072, 0.9897, 0.2881], ["O", 0.9915, 0.1772, 0.9346], ["O", 0.8484, 0.1355, 0.3933], ["Hf", 0.0141, 0.039, 0.7955], ["O", 0.3351, 0.0605, 0.6553], ["O", 0.6642, 0.8972, 0.3506], ["O", 0.8955, 0.1249, 0.1846], ["O", 0.4406, 0.3128, 0.4465], ["O", 0.0125, 0.9244, 0.1845], ["O", 0.8235, 0.3474, 0.2167], ["O", 0.5729, 0.7031, 0.4691], ["O", 0.3528, 0.3725, 0.8318], ["O", 0.4961, 0.4795, 0.1563], ["O", 0.9068, 0.3053, 0.4979], ["Ta", 0.8778, 0.5383, 0.266], ["Hf", 0.0336, 0.0727, 0.0828], ["O", 0.8979, 0.9155, 0.7389], ["O", 0.1477, 0.3664, 0.9797], ["Hf", 0.5875, 0.6224, 0.1063], ["Ta", 0.2853, 0.6689, 0.1032], ["O", 0.5764, 0.9517, 0.5667], ["Hf", 0.2667, 0.5351, 0.8335], ["Ta", 0.3516, 0.0144, 0.232], ["O", 0.9949, 0.7073, 0.5658], ["O", 0.7517, 0.1802, 0.0043], ["O", 0.4139, 0.1563, 0.2714], ["O", 0.4149, 0.8947, 0.3286], ["Ta", 0.796, 0.8707, 0.9843], ["O", 0.254, 0.2754, 0.5918], ["O", 0.0702, 0.4681, 0.5438], ["O", 0.2607, 0.0543, 0.4016], ["O", 0.3463, 0.3192, 0.0853], ["Ta", 0.2947, 0.9676, 0.9684], ["Hf", 0.9592, 0.2631, 0.3153], ["O", 0.1999, 0.5285, 0.1642], ["O", 0.2651, 0.8039, 0.0126], ["O", 0.6854, 0.6032, 0.7226], ["O", 0.8037, 0.9994, 0.5487], ["Ta", 0.5387, 0.8572, 0.4363], ["Hf", 0.6659, 0.1496, 0.8576], ["O", 0.3394, 0.1145, 0.8995], ["Hf", 0.7138, 0.631, 0.5447], ["Ta", 0.5981, 0.3365, 0.4732], ["Ta", 0.451, 0.9371, 0.7036], ["O", 0.0874, 0.2387, 0.1763], ["O", 0.1357, 0.9953, 0.923], ["Hf", 0.4765, 0.3888, 0.9697], ["O", 0.7712, 0.8929, 0.1394], ["O", 0.6389, 0.7415, 0.9717], ["Ta", 0.0602, 0.5872, 0.6534], ["Ta", 0.021, 0.3265, 0.8641], ["Hf", 0.3035, 0.2145, 0.7604], ["Ta", 0.1943, 0.3685, 0.1369], ["O", 0.1256, 0.8542, 0.4434], ["O", 0.1945, 0.7536, 0.2272], ["O", 0.9204, 0.4323, 0.9352], ["O", 0.3628, 0.8924, 0.8333], ["O", 0.4306, 0.612, 0.7854], ["O", 0.9185, 0.8928, 0.3888], ["O", 0.9525, 0.5915, 0.7762], ["O", 0.2135, 0.0321, 0.135], ["O", 0.2813, 0.3466, 0.2926], ["O", 0.7783, 0.7889, 0.5964], ["O", 0.3497, 0.5532, 0.9897], ["O", 0.6723, 0.1037, 0.2399], ["O", 0.2061, 0.639, 0.7025], ["O", 0.4221, 0.9778, 0.0903], ["Ta", 0.7177, 0.2306, 0.1554], ["O", 0.726, 0.5886, 0.1958], ["O", 0.7033, 0.96, 0.88], ["O", 0.1331, 0.613, 0.9426], ["O", 0.5671, 0.2879, 0.8602], ["O", 0.9356, 0.3119, 0.7249], ["O", 0.5666, 0.2798, 0.0977], ["O", 0.9644, 0.6811, 0.2974], ["O", 0.1032, 0.2385, 0.4263], ["O", 0.6712, 0.2237, 0.5617], ["O", 0.9439, 0.5707, 0.1091], ["O", 0.625, 0.3307, 0.3129], ["O", 0.9889, 0.1213, 0.6206], ["O", 0.4338, 0.7011, 0.1594], ["O", 0.1286, 0.4283, 0.7609], ["Hf", 0.7214, 0.9335, 0.6928], ["Ta", 0.5787, 0.6606, 0.8258], ["O", 0.001, 0.434, 0.3012], ["O", 0.782, 0.1226, 0.7332], ["O", 0.5859, 0.5296, 0.9497], ["O", 0.9225, 0.9756, 0.9659], ["Hf", 0.0675, 0.3031, 0.5993], ["O", 0.3779, 0.8543, 0.5673], ["Hf", 0.4571, 0.3336, 0.237], ["Hf", 0.2758, 0.2295, 0.4241], ["Ta", 0.9708, 0.5944, 0.9502], ["Hf", 0.2335, 0.9478, 0.5421], ["O", 0.1347, 0.1962, 0.7702], ["O", 0.1057, 0.9387, 0.662], ["O", 0.5742, 0.8157, 0.7446], ["O", 0.881, 0.7347, 0.9481], ["Hf", 0.9498, 0.8727, 0.5649], ["O", 0.5502, 0.0551, 0.7579], ["O", 0.8108, 0.561, 0.4205], ["Ta", 0.8367, 0.1662, 0.5644], ["Ta", 0.0563, 0.8116, 0.2955], ["O", 0.6166, 0.4774, 0.5406]]}, "structure_after_r2scan": {"lattice_angstrom": [[11.411, -0.142, -0.088], [-0.142, 11.494, -0.314], [-0.088, -0.314, 11.286]], "sites_fractional": [["Hf", 0.8143, 0.9905, 0.2834], ["O", 0.9867, 0.1742, 0.9402], ["O", 0.8888, 0.1188, 0.399], ["Hf", 0.0186, 0.028, 0.803], ["O", 0.3418, 0.0604, 0.6677], ["O", 0.6654, 0.8924, 0.3297], ["O", 0.8889, 0.1332, 0.1804], ["O", 0.4467, 0.3182, 0.4684], ["O", 0.9971, 0.9374, 0.197], ["O", 0.8259, 0.3516, 0.2316], ["O", 0.5824, 0.6804, 0.4393], ["O", 0.3407, 0.3786, 0.8467], ["O", 0.5045, 0.484, 0.1529], ["O", 0.914, 0.3074, 0.496], ["Ta", 0.8829, 0.5328, 0.2507], ["Hf", 0.037, 0.074, 0.0869], ["O", 0.8858, 0.9156, 0.7378], ["O", 0.1208, 0.3749, 0.0029], ["Hf", 0.5931, 0.6246, 0.1037], ["Ta", 0.3021, 0.6888, 0.1226], ["O", 0.5618, 0.916, 0.5529], ["Hf", 0.2646, 0.5424, 0.8373], ["Ta", 0.3461, 0.0199, 0.25], ["O", 0.0013, 0.7262, 0.5565], ["O", 0.7405, 0.1913, 0.0075], ["O", 0.4022, 0.1723, 0.2818], ["O", 0.4107, 0.8982, 0.3361], ["Ta", 0.7937, 0.8668, 0.9721], ["O", 0.2549, 0.2729, 0.6037], ["O", 0.0828, 0.4851, 0.5345], ["O", 0.264, 0.0619, 0.4145], ["O", 0.3325, 0.3414, 0.093], ["Ta", 0.3009, 0.975, 0.9809], ["Hf", 0.9655, 0.2571, 0.3122], ["O", 0.2144, 0.5517, 0.1739], ["O", 0.2749, 0.8098, 0.0245], ["O", 0.6875, 0.6102, 0.7156], ["O", 0.7885, 0.0032, 0.5441], ["Ta", 0.5453, 0.8349, 0.4074], ["Hf", 0.6586, 0.1443, 0.8561], ["O", 0.3435, 0.1196, 0.9169], ["Hf", 0.7206, 0.6279, 0.5317], ["Ta", 0.6081, 0.3267, 0.473], ["Ta", 0.4435, 0.9175, 0.7009], ["O", 0.0969, 0.2263, 0.183], ["O", 0.1385, 0.9992, 0.9398], ["Hf", 0.4714, 0.3831, 0.9747], ["O", 0.7688, 0.895, 0.1273], ["O", 0.6365, 0.7386, 0.9673], ["Ta", 0.062, 0.6114, 0.6418], ["Ta", 0.0289, 0.3146, 0.8663], ["Hf", 0.311, 0.2114, 0.7731], ["Ta", 0.1737, 0.392, 0.1664], ["O", 0.103, 0.8877, 0.4457], ["O", 0.1994, 0.7821, 0.2387], ["O", 0.9104, 0.421, 0.8928], ["O", 0.3647, 0.8974, 0.8419], ["O", 0.4272, 0.5971, 0.7724], ["O", 0.8947, 0.8676, 0.3795], ["O", 0.9463, 0.5904, 0.7515], ["O", 0.2116, 0.0253, 0.1497], ["O", 0.2805, 0.366, 0.308], ["O", 0.7723, 0.7897, 0.5846], ["O", 0.3513, 0.5838, 0.9933], ["O", 0.6774, 0.1083, 0.2511], ["O", 0.2055, 0.6484, 0.7128], ["O", 0.4245, 0.9903, 0.106], ["Ta", 0.7091, 0.2341, 0.1653], ["O", 0.7353, 0.5913, 0.1914], ["O", 0.6991, 0.9628, 0.8799], ["O", 0.1194, 0.61, 0.935], ["O", 0.5388, 0.2669, 0.854], ["O", 0.9495, 0.271, 0.7057], ["O", 0.5527, 0.2719, 0.1006], ["O", 0.9815, 0.6718, 0.2757], ["O", 0.1116, 0.253, 0.425], ["O", 0.6892, 0.2104, 0.5401], ["O", 0.93, 0.5458, 0.0864], ["O", 0.6191, 0.3341, 0.3084], ["O", 0.9944, 0.0728, 0.6067], ["O", 0.4563, 0.7134, 0.1832], ["O", 0.1265, 0.4194, 0.7615], ["Hf", 0.7114, 0.934, 0.6842], ["Ta", 0.5751, 0.6524, 0.8191], ["O", 0.0308, 0.4285, 0.2652], ["O", 0.7796, 0.1277, 0.7356], ["O", 0.5812, 0.5237, 0.9425], ["O", 0.9266, 0.9666, 0.9642], ["Hf", 0.0778, 0.328, 0.5926], ["O", 0.3411, 0.8468, 0.579], ["Hf", 0.4464, 0.3454, 0.236], ["Hf", 0.284, 0.2371, 0.4306], ["Ta", 0.9598, 0.5844, 0.93], ["Hf", 0.2208, 0.9623, 0.5619], ["O", 0.143, 0.1836, 0.7878], ["O", 0.1146, 0.9245, 0.6923], ["O", 0.5635, 0.8057, 0.7435], ["O", 0.875, 0.7249, 0.9416], ["Hf", 0.9385, 0.8899, 0.5575], ["O", 0.5582, 0.0395, 0.7378], ["O", 0.8284, 0.5602, 0.4105], ["Ta", 0.8554, 0.1665, 0.5751], ["Ta", 0.0485, 0.8203, 0.2958], ["O", 0.6463, 0.4655, 0.5445]]}, "notes_on_the_results": {"known_limit": "Against 12 measured cases on GaN and SiC, ten of this method's conduction edges were within about 0.8 eV, as often high as low. MgO's was about 3 eV too low, and that of an oxide of Al and Ti 1.5 eV too high. So a change in the barrier for electrons between insulators was no better than predicting none. "}, "run_times": ["r²SCAN and HSE06 on the channel's crystal in our DFT code (8 atoms): 8 s on 16 vCPUs (Intel Xeon).", "melt, quench and vibrations of the glass with PET-MAD, 6 runs (104 atoms): 1,534 to 1,599 s each on 4 vCPUs (AMD EPYC).", "r²SCAN relaxation of the glass in our DFT code, 6 runs (104 atoms): 231 to 659 s each on 16 vCPUs (AMD EPYC, Intel Xeon).", "levels of the glass in our DFT code, once with HSE06 and twice with dielectric-dependent PBE0, 6 runs (104 atoms): 315 to 992 s each on 16 vCPUs (AMD EPYC, Intel Xeon).", "melt and quench of the insulator on the channel with PET-MAD, 10 runs (271 atoms): 1,010 to 1,576 s each on 16 vCPUs (AMD EPYC).", "r²SCAN relaxation of the stack in our DFT code, 10 runs (367 atoms): 183 to 629 s each on 16 vCPUs (AMD EPYC, Intel Xeon)."]}